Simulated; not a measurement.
{"formula": "PbTe", "space_group": "Fm-3m", "property": "point defect", "of": {"defect": "Tl on Pb's site"}, "method": {"name": "HSE06 supercell at one k-point, with the atoms held where r²SCAN+rVV10 left them after a search in PBEsol, and corrected for its size", "program": "VASP 6.6.1, with our DFT code for the band gap and the permittivities, our DFT code for the step to the valence-band top, and pydefect 0.10.1 for the correction", "known_error": "Only two deep acceptors' levels were checked, which were 0.06 and 0.13 eV deeper than measured; it binds localised holes less deeply than our study in r²SCAN, by up to 2 eV in the widest gaps. Any check of this hybrid's levels against measurement, here or in the notes, used r²SCAN's step from the supercell's highest filled level to the valence-band top. None was repeated with the hybrid's own step, which is used here. That step is calculated in our DFT code, and is taken to be the same in VASP."}, "notes": ["Charges from +1 to −1 were calculated, in a supercell of 54 atoms whose images lie 13.8 Å apart. There, at one mean-value k-point, away from Γ, VASP relaxed eight defect structures with PBEsol, and then, with r²SCAN+rVV10, the best at each charge that the defect held. A relaxation stops, often at its first step in the second functional, once it is predicted to gain under 4 meV more in the first or 8 meV in the second, and that gain is counted. One that runs out of steps may have up to 50 meV left. The size correction (after Kumagai and Oba) uses a static permittivity of over 200.", "Spin–orbit coupling is left out, and could move a level in the 6p shell of Tl by half an eV or more, though hardly one in its 6s shell.", "Only the nearest neighbours are listed, so longer bonds may be left out.", "The remaining notes are on the crystal's structure and ground state.", "The ground state's two gaps alone don't show whether spin–orbit coupling has inverted the bands.", "Without spin–orbit coupling, the gap in r²SCAN+rVV10 of a compound of Pb, Bi or Po can be far wider than the real one, as it is in PbTe and Bi₂Te₃.", "With spin–orbit coupling a gap in r²SCAN+rVV10 is usually too narrow, unless the bands are inverted, so it needn't be nearer the real one than the gap without."], "caution": "Some of these results are doubtful; see the notes after them.", "structure": {"cell": {"a": 6.491}, "sites": [["Pb", "4a", 0, 0, 0], ["Te", "4b", 0.5, 0.5, 0.5]], "relaxed_in": "r²SCAN+rVV10", "starting_structure": "a calculated one from the Materials Project"}, "values": {"host_band_gap_eV": 1.15, "stable_charges": [0, -1], "further_charges_may_be_stable": true, "transition_levels": [{"charges": "0/-1", "above_valence_band_eV": null, "below_conduction_band_eV": null}]}, "ground_state": {"method": "r²SCAN+rVV10", "program": "our DFT code", "energy_above_hull_meV_per_atom": 0, "magnetic_order": "none"}, "notes_on_the_results": {"notes": ["VASP then ran HSE06 on four of the defect's structures and on the perfect cell, with the atoms held. Those are the states that were stable in r²SCAN or might become so, and the hybrid hasn't tested any other charge. The valence-band top is the perfect cell's highest level, moved by HSE06's own step from its k-point to the true top, and the gap of 1.1 eV is HSE06's by our DFT code. These values leave out spin–orbit coupling, which narrows the ground state's gap by 0.93 eV. The step from the perfect cell's highest filled level to the valence-band top is 0.33 eV, by two HSE06 runs in our DFT code on r²SCAN+rVV10's structures: the perfect supercell at its one k-point, and the crystal's own cell on a k-mesh. Having only one k-point shifts that level, usually downwards through the exact exchange, and counting the step from it cancels that error.", "A carrier is widely spread in the hybrid. In so small a cell its exchange with itself and the size correction then make its level too deep, so that isn't settled. In our tests such acceptors came out 0.15 to 0.35 eV deeper than measured.", "As the Fermi level rises through the gap, the defect's charge goes from 0 to −1. (0/−1) isn't settled, and came out 0.03 eV above the valence-band top and 1.12 eV below the conduction-band bottom. No positive state was found to be stable in the gap (but no starting structure put a second hole into the first one's distortion).", "Counting from the valence-band top, the study from r²SCAN+rVV10's energies, in the same gap, has (0/−1) at 0.04 eV. That study's energy at a charge of 0 isn't plain r²SCAN's, whose self-interaction tends to spread a carrier. The trapped hole's energy is taken from its orbital, as calculated in the same structure without that carrier.", "At a charge of −1, it has 6 Te at 3.34 Å, where Pb had 6 Te at 3.25 Å. At a charge of 0, with one unpaired electron and 66% of the atoms' spin on one Tl and five Te, it has 6 Te at 3.26 to 3.32 Å, where Pb had 6 Te at 3.25 Å.", "At a charge of 0 a carrier has a wide orbital, which in so small a cell gains up to 0.07 eV too much by exchange with itself, so it may be bound that much less.", "The remaining notes are on the crystal's structure and ground state.", "The crystal's relaxation moved far from the starting structure.", "The crystal's relaxation began in space group Pnma with 8 atoms in the primitive cell, and ended within 0.03 Å of the higher symmetry of space group Fm-3m."]}, "run_times": {"this_property": ["Our DFT code, r²SCAN single point, 2 runs (2 atoms): 3 s (8×8×8 k-mesh) and 6 s (5×5×5 k-mesh) on 4 vCPUs (Intel Xeon).", "Our DFT code, r²SCAN single point with band energies, 3 runs (2 atoms): from 3 s (5×5×5 k-mesh, bands at 47 k-points) to 6 s (5×5×5 k-mesh, bands at 13 k-points) on 4 vCPUs, summing to 13 s.", "Our DFT code, HSE06 single point with band energies (2 atoms, 6×6×6 k-mesh, bands at 1 k-point): 8 s on 16 vCPUs (AMD EPYC).", "Our DFT code, r²SCAN DFPT Γ-point phonons, permittivity and Born charges with their ground state (2 atoms, 7×7×7 k-mesh, 11×11×11 k-mesh for the density and further k-points of its own for the field's response): 46 s on 4 vCPUs (AMD EPYC).", "Our DFT code, r²SCAN DFPT Γ-point phonons with their ground state (2 atoms, 11×11×11 k-mesh): 12 s on 4 vCPUs (AMD EPYC).", "pydefect, finite-size charge corrections, 13 runs: 2 s each on 4 vCPUs (AMD EPYC), summing to 26 s.", "Our DFT code, HSE06 single point of the perfect supercell for the step to the valence-band top (54 atoms, 1 k-point): 17 s on 16 vCPUs (Intel Xeon).", "Our DFT code, HSE06 single point with band edges for the step to the valence-band top (2 atoms, 392 k-points): 5 s on 16 vCPUs (Intel Xeon).", "Its runs, timed or not, include those on the perfect crystal, and the semilocal search for the defect's structures."]}}